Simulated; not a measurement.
{"formula": "Cu2HgGeS4", "space_group": "Pmn2_1", "property": "point defect", "of": {"defect": "Ge vacancy"}, "method": {"name": "r²SCAN supercell at one k-point, searched from several starting structures in PBEsol, corrected for its size, and set against HSE06's band edges", "program": "VASP 6.6.1, with our DFT code for the band edges and the permittivity, and pydefect 0.10.1 for the correction", "known_error": "This sort of defect wasn't checked systematically, but donors' levels deeper than 0.1 eV were 0.4 eV from measured ones on average, and anion vacancies' 0.6 eV; formation energies were 0.5 eV off for Schottky and Frenkel pairs, nearly all in halides, and a like calculation of neutral oxygen vacancies was 0.8 eV off."}, "notes": ["Charges from +2 to −4 were calculated, in a supercell of 64 atoms whose images lie 11.9 Å apart. There, at one mean-value k-point, away from Γ, VASP relaxed 43 defect structures with PBEsol, and then, with r²SCAN, the best at each charge that the defect held. A relaxation stops, often at its first step in the second functional, once it is predicted to gain under 4 meV more in the first or 8 meV in the second, and that gain is counted. One that runs out of steps may have up to 50 meV left. The size correction (after Kumagai and Oba) uses a static permittivity of 11.6 to 15.2 by axis, from our DFT code's perturbation theory with r²SCAN. That functional gives this crystal a direct gap of only 0.36 eV, so the permittivity is a rough one, from a coarse k-mesh that avoids the points of high symmetry.", "At a charge of −2 or above, the vacancy's holes can bond the anions around it in many ways. So further starting structures brought those anions together, or moved one towards the empty site. The most promising new structures, if any, were also relaxed in r²SCAN, and count where it finds them clearly lower. A still lower one isn't ruled out.", "The remaining notes are on the crystal's structure and ground state.", "r²SCAN puts Cu's and Ag's filled d levels too high, so such a compound's gap is typically 0.6 to 1.1 eV too narrow, and can close."], "caution": "Some of these results are doubtful; see the notes after them.", "values": {"host_band_gap_eV": 1.19, "stable_charges": [2, 0, -3], "further_charges_may_be_stable": true, "transition_levels": [{"charges": "+2/0", "above_valence_band_eV": 0.35, "below_conduction_band_eV": 0.83}, {"charges": "0/-3", "above_valence_band_eV": null, "below_conduction_band_eV": null}], "formation_energy_with_fermi_level_at_valence_band_top_eV": {"+2": 2.42, "+1": 3.02, "0": 3.12, "-1": 4.08, "-2": 4.95, "-3": null, "-4": 7.42}, "formation_energy_with_fermi_level_in_mid_gap_eV": 3.12, "growth_for_these_energies": {"favours_the_defect": "most", "chemical_potentials_from_elements_at_0_K_eV": {"Ge": -0.24}, "in_equilibrium_with": ["elemental Hg", "solid GeS₂ from the Materials Project", "solid HgS from the Materials Project"]}, "unpaired_electrons": {"+2": 0, "0": 0, "-3": 1}, "capture_of_a_carrier": {"charge_before": 1, "captures": "hole", "zero_phonon_line_eV": 0.6, "relaxation_energy_eV": 0.22, "mean_phonon_energy_meV": 20, "huang_rhys_factor": 10.9, "classical_barrier_to_nonradiative_capture_eV": 0.17, "emission_peak_if_radiative_eV": 0.39, "emission_width_at_300_K_eV": 0.25}}, "structure": {"cell": {"a": 7.704, "b": 6.544, "c": 6.316}, "sites": [["Cu", "4b", 0.2495, 0.1698, 0], ["Hg", "2a", 0, 0.3448, 0.4947], ["Ge", "2a", 0, 0.6776, 0.0033], ["S", "2a", 0, 0.3432, 0.091], ["S", "2a", 0, 0.7088, 0.6479], ["S", "4b", 0.2297, 0.8446, 0.1382]], "relaxed_in": "r²SCAN", "starting_structure": "a calculated one from the Materials Project"}, "ground_state": {"method": "r²SCAN", "program": "our DFT code", "energy_above_hull_meV_per_atom": 1, "magnetic_order": "none"}, "notes_on_the_results": {"notes": ["Aligned by the mean electrostatic potential, HSE06's valence-band top lies 0.65 eV below r²SCAN's, and its conduction-band bottom 0.16 eV above r²SCAN's, whose gap is 0.38 eV with the supercell's settings. These values leave out spin–orbit coupling, which narrows the ground state's gap by 0.02 eV. Unless it is said below, a deep level stays put while those edges move, so its depth changes by that edge's shift.", "The level (+2/0) takes more than one electron at once (negative U), and there the charge +1 lies 0.25 eV higher.", "At a charge of −3, with one unpaired electron, its 4 nearest S (at first 2.25 Å away) move about 0.05 Å inwards. At a charge of 0, one S atom nearby moves 2.3 Å, into the empty site, and then has 3 S at 2.07 to 2.52 Å. At a charge of +2, one S atom nearby moves 2.2 Å, into the empty site, and then has 3 S at 2.13 to 2.20 Å.", "At a charge of −2 it or the atoms near it can rearrange, but the best such structure that was found misses being stable by 0.06 eV where it comes nearest: its 4 nearest S (at first 2.25 Å away) move by 0.1 to 0.6 Å inwards, and two S have formed a bond of 2.11 Å.", "These energies put the crystal 1 meV per atom above its competing phases of other formulas, which is within the functional's error, so it is taken as level with them, which narrows the chemical potentials' range or fixes them.", "At a charge of +1 the defect can capture a hole from the valence-band top, which frees 0.60 eV. The atoms then move, by 4.2 amu^½ Å in mass-weighted distance, and give 0.22 eV to phonons, so the emission peaks at 0.39 eV. By the forces that set off that motion, the phonons' mean energy is 20 meV, and so the Huang–Rhys factor is 11. That makes the band 0.15 eV wide at half its height in the cold, and 0.25 eV at 300 K. The two states' parabolas cross 0.17 eV up, which is the classical barrier to capture without light. Any error in HSE06's gap passes into these energies. This capture is at the level (+2/+1), 0.60 eV above the valence-band top and 0.58 eV below the conduction-band bottom. That isn't among the levels above, since the state at a charge of +1 misses being stable by 0.25 eV where it comes nearest. In that state, with one unpaired electron and 69% of the atoms' spin on four S and one Cu, one S atom nearby moves 2.4 Å, into the empty site, and then has 3 S at 2.21 to 2.40 Å. Stiff modes rule the phonons' mean energy, so the Huang–Rhys factor is a lower bound. In our tests in GaN, this method's emission peaks were 0.15 to 0.9 eV too low.", "These further numbers aren't settled. At a charge of −1 the search for a trapped hole found one that is bound by 0.67 eV, but only 22% of it lies on its leading atom. The distortion that traps the hole costs 0.19 eV, so that its light would peak at 0.32 eV.", "With the Fermi level at the conduction-band bottom, Cu on Ge's site and a distant vacancy of Cu together cost 1.7 eV less, so there this vacancy may turn into such a pair. The closed shell at a charge of −4 didn't come out stable, but may be, since in r²SCAN the size correction and the valence-band top's move to HSE06's come to over two thirds of its level's height.", "These numbers aren't settled, and are only for information. With the Fermi level at the valence-band top, the formation energy came out at 5.77 eV at a charge of −3. Counted from the valence-band top, the runs put the level (0/−3) at 0.88 eV.", "The energy at a charge of −3 and the levels beside it aren't settled, since they turn on whether one of its orbitals shifts with a band edge from r²SCAN to HSE06. The size correction reaches 2.6 eV, so the energy at a charge of −3 and −4 is less sure. The level (+2/0) lies inside r²SCAN's own valence band, and would leave the gap if it moved with that edge to HSE06's. At a charge of 0 and +2 it has in effect become S on Ge's site beside a vacancy of S. No barrier to that change was calculated, so a plain vacancy may persist, with other levels. Only the nearest neighbours are listed, so longer bonds may be left out.", "Another form of this crystal is 2 meV per atom lower, so this one may be unstable to a distortion that this supercell can't hold."]}, "run_times": {"this_property": ["Our DFT code, r²SCAN single point (16 atoms, 36 k-points): 14 s on 4 vCPUs (AMD EPYC).", "Our DFT code, HSE06 single point with band energies (16 atoms, 54 k-points, bands at 1 k-point): 3.7 min on 16 vCPUs (AMD EPYC).", "Our DFT code, r²SCAN single point with band energies (16 atoms, 64 k-points, bands at 4 k-points): 24 s on 4 vCPUs (AMD EPYC).", "Our DFT code, r²SCAN DFPT permittivity and Born charges with their ground state (16 atoms, 36 k-points): 5.1 min on 16 vCPUs (AMD EPYC).", "Our DFT code, r²SCAN DFPT Γ-point phonons with their ground state (16 atoms, 36 k-points): 39 min on 16 vCPUs (AMD EPYC).", "pydefect, finite-size charge corrections, 48 runs: 1 to 3 s each on 4 vCPUs, summing to 1.8 min.", "Its runs, timed or not, include those on the perfect crystal, and any on an element, but not those behind its hull of competing phases."]}}